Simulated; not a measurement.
{"formula": "Mn(H2PO4)2·2H2O", "space_group": "P2_1/c", "property": "surface energy and band edges", "of": {"face": "(0 1 1)", "termination": "half a plane of H4O2, with O at 0.58 Å, PO at 0.93 Å, H at 1.34 Å, HO at 2.26 Å, O at 2.36 Å, half a plane of H4O2 at 2.67 Å and H at 2.81 Å beneath it as cut"}, "method": {"name": "r²SCAN+U+rVV10 (U = 1.7 eV on Mn) on a slab, with HSE06 for the band edges that are marked so", "program": "dft", "known_error": "Magnets with a gap are untested, and on ten faces of other crystals ionisation energies were on average 0.8 eV too low in r²SCAN and 0.4 eV off in HSE06, and up to 1.7 and 1.1 too low. No slab in those tests had a U."}, "notes": ["The slab was started in the crystal's magnetic order, and no other was tried at the face.", "The band edges are the crystal's own, and leave out the face's states in the gap.", "Layers, chains or molecules can stay where the learned potential left them, with forces under the limit, so the outer atoms' moves are unsure.", "The moments are sizes, for each element's outermost atoms, however deep those lie. Each is within a sphere whose radius is about 0.4 of its atom's shortest bond, so a change in that bond at the face changes the value by that alone.", "The cut isn't flat, but goes round some atoms.", "The cut breaks 3.1 Mn–O (2.20 Å) bonds per nm², besides 12.2 H···O (1.56 to 1.65 Å) hydrogen bonds, for the two new faces together.", "With a U, the d or f electrons at a face may have several states, and no other was sought.", "The slab is bare and stoichiometric. A learned potential (PET-OMat) chose its cut and starting positions, from which r²SCAN+U+rVV10 relaxed it, with its middle held. A reconstruction may have been missed.", "The remaining notes are on the crystal's structure and ground state.", "In our tests on oxides of divalent Mn or Ni, the gap in r²SCAN with a U was mostly too narrow, by up to 1.8 eV.", "r²SCAN+U+rVV10 can choose the wrong magnetic order, or give one to a crystal that really has none."], "caution": "Some of these results are doubtful; see the notes after them.", "structure": {"cell": {"a": 5.261, "b": 10.183, "c": 8.67, "beta": 124.43}, "sites": [["Mn", "2a", 0, 0, 0], ["H", "4e", 0.1205, 0.2235, 0.5096], ["H", "4e", 0.4485, 0.609, 0.0945], ["H", "4e", 0.3962, 0.0458, 0.7194], ["H", "4e", 0.3849, 0.5772, 0.3223], ["P", "4e", 0.0959, 0.7157, 0.8383], ["O", "4e", 0.0232, 0.169, 0.8571], ["O", "4e", 0.1394, 0.17, 0.614], ["O", "4e", 0.1371, 0.6368, 0.3637], ["O", "4e", 0.4076, 0.6424, 0.9741], ["O", "4e", 0.4917, 0.0363, 0.2198]], "relaxed_in": "r²SCAN+U+rVV10 (U = 1.7 eV on Mn)", "starting_structure": "a measured one from the Crystallography Open Database", "slab": {"atoms": 126, "thickness_A": 17.6, "surface_cell": {"a": 5.26, "b": 12.45, "gamma": 88.3}}}, "values": {"surface_energy_J_per_m2": 0.54, "ionisation_energy_eV": 5.44, "electron_affinity_eV": 0.88, "ionisation_energy_hse06_eV": 6.19, "electron_affinity_hse06_eV": 0.41, "gap_at_face_eV": 4.3, "empty_surface_states_below_conduction_bottom_eV": 0.26, "tensile_surface_stress_averaged_over_directions_N_per_m": 0.5, "outer_atoms_move_out_from_slab_middle_A": {"H": {"least": -0.46, "greatest": 0.87}, "O": -0.78}, "moment_within_spheres_of_topmost_atoms_μB": {"Mn": 4.21}, "their_moment_within_spheres_in_the_crystal_μB": {"Mn": 4.29}}, "ground_state": {"method": "r²SCAN+U+rVV10", "program": "dft", "energy_above_hull_meV_per_atom": 0, "magnetic_order": "antiferromagnetic"}, "notes_on_the_results": {"notes": ["Relaxing moves H atoms by up to 2.6 Å, so the values are of a face that has rearranged, and may no longer end as it was cut.", "The lowest of the face's empty states lies only 1.14 eV under the vacuum level, and so may reach well outside the face."]}, "run_times": {"this_property": ["The learned potential PET-OMat, first guess at the structure, which DFT may not use (42 atoms): 14 s on 4 vCPUs (AMD EPYC).", "The learned potential PET-OMat, screening and relaxations of candidate slabs, 5 runs: from 8 s (at most 96 atoms) to 29 min (at most 200 atoms, 10 faces) on 16 vCPUs (AMD EPYC), summing to 55 min.", "r²SCAN+U+rVV10 relaxation in a fixed cell, 8 runs (spin-polarised, cell with vacuum): from 1.8 min (126 atoms, 4 k-points, 9 steps) to 4.5 min (210 atoms, 6 k-points, 9 steps) on 16 vCPUs (AMD EPYC), summing to 23 min.", "r²SCAN+U+rVV10 single point, 15 runs (spin-polarised): from 13 s (42 atoms, 36 k-points) to 2.2 min (210 atoms, 6 k-points, cell with vacuum) on 16 vCPUs (AMD EPYC), summing to 15 min.", "r²SCAN+U+rVV10 single point with band energies, 6 runs (spin-polarised): from 8 s (42 atoms, 12 k-points, bands at 1 k-point) to 5.2 min (210 atoms, 6 k-points, bands at 17 k-points, cell with vacuum) on 16 vCPUs (AMD EPYC), summing to 17 min.", "HSE06 single point with band energies (42 atoms, 12 k-points, bands at 2 k-points, spin-polarised): 81 s on 16 vCPUs (AMD EPYC).", "HSE06 single point, 4 runs (spin-polarised, cell with vacuum): from 2.1 min (84 atoms, 3 k-points) to 5.0 min (126 atoms, 4 k-points) on 16 vCPUs (AMD EPYC), summing to 16 min.", "Together these used 34 vCPU-hours.", "These runs were for 4 cuts of its faces together."]}}